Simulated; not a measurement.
{"formula": "SrV4O10", "space_group": "P-1", "property": "band gap", "method": {"name": "HSE06, without phonons or spin–orbit coupling", "program": "dft", "known_error": "In our tests on seven magnetic oxides of Ti or V, HSE06's gap was 0.9 to 2.2 eV wider than the measured one."}, "notes": ["The least direct gap is taken within one spin.", "HSE06's band edges were sought on its k-mesh, at points where the ground state's bands lie at or near their edges, and where its own levels pointed to a narrower gap. So a place that symmetry doesn't fix is usually taken from those bands, and is only rough.", "Excitations within a partly filled d shell can absorb light far below this gap.", "Coordinates of k are in the reciprocal axes of the conventional cell.", "The remaining notes are on the crystal's structure and ground state.", "r²SCAN+U can choose the wrong magnetic order, or give one to a crystal that really has none.", "A U can give moments to a compound with one d electron that really has none, as it does the metal SrVO₃, and VO₂, whose ions really pair."], "caution": "The crystal's structure or ground state is in some doubt; see the notes after the results.", "structure": {"cell": {"a": 6.156, "b": 7.34, "c": 8.948, "alpha": 89.87, "beta": 87.73, "gamma": 72.61}, "sites": [["Sr", "2i", 0.1813, 0.2065, 0.0157], ["V", "2i", 0.1188, 0.9655, 0.661], ["V", "2i", 0.1334, 0.471, 0.6604], ["V", "2i", 0.4579, 0.3808, 0.3394], ["V", "2i", 0.4737, 0.8871, 0.336], ["O", "2i", 0.0751, 0.4939, 0.8424], ["O", "2i", 0.0836, 0.9643, 0.8448], ["O", "2i", 0.1563, 0.9655, 0.397], ["O", "2i", 0.1743, 0.4531, 0.4094], ["O", "2i", 0.198, 0.1935, 0.646], ["O", "2i", 0.2044, 0.7052, 0.6292], ["O", "2i", 0.4344, 0.3631, 0.1625], ["O", "2i", 0.4506, 0.9186, 0.1544], ["O", "2i", 0.4697, 0.8777, 0.6019], ["O", "2i", 0.4703, 0.3875, 0.6326]], "relaxed_in": "r²SCAN+U (U = 1 eV on V)", "starting_structure": "a calculated one from the Materials Project"}, "values": {"band_gap_eV": 2.52, "gap_type": "indirect, but nearly direct", "valence_top_at": "Γ", "conduction_bottom_at": "near k = (−0.36, 0.14, 0.39)", "least_direct_gap_eV": 2.53, "least_direct_gap_at": "zone-boundary point k = (0.5, 0, 0)", "sizes_of_the_largest_moments_within_atomic_spheres_μB": {"V": 0.69}}, "ground_state": {"method": "r²SCAN+U", "program": "dft", "energy_above_hull_meV_per_atom": 0, "band_gap_eV": 1.21, "magnetic_order": "ferromagnetic", "kind_of_order_is_decided_in_this_method": false}, "notes_on_the_results": {"notes": ["Both edges belong to the majority spin.", "The remaining notes are on the crystal's structure and ground state.", "The magnetic order is undecided, since the lowest states are too close to rank with confidence."]}, "run_times": {"this_property": ["HSE06 single point with band energies (30 atoms, 24 k-points, bands at 2 k-points, spin-polarised): 9.2 min on 16 vCPUs (AMD EPYC)."]}}